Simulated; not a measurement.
{"formula": "BaWO4", "space_group": "I4_1/a", "property": "spin–orbit splittings at the band edges", "method": {"name": "r²SCAN with spin–orbit coupling", "program": "dft", "known_error": "In our tests on 11 semiconductors with no atom heavier than tellurium, r²SCAN's split-off energies were typically 5% under the measured ones (in Carrier and Wei, arXiv:cond-mat/0403409), while its gaps are usually too narrow, and its spin splittings have had only one test against measurement (Sakano et al., arXiv:1205.3005)."}, "notes": ["The bands, and so the gap, were made self-consistent with spin–orbit coupling, with no atom moved.", "The crystal has an inversion, which with time reversal keeps every level twofold, so no band's spins are split.", "Coordinates of k are in the reciprocal axes of the conventional cell.", "The remaining notes are on the crystal's structure and ground state.", "In a wide-gap oxide of Ti, V, Nb, Ta, Mo or W, the gap in r²SCAN is typically 0 to 15% below the measured edge of absorption, by our tests."], "values": {"r²SCAN_gap_without_the_coupling_eV": 5.25, "r²SCAN_gap_with_the_coupling_eV": 5.2, "valence_top_at": "Γ", "conduction_bottom_at": "near k = (0.01, 0, 0.99)", "valence_spin_splitting_meV": 0, "valence_spin_splitting_coefficient_α_eV_Å": 0, "conduction_spin_splitting_meV": 0, "conduction_spin_splitting_coefficient_α_eV_Å": 0}, "structure": {"origin_choice": 2, "cell": {"a": 5.644, "c": 12.683}, "sites": [["Ba", "4a", 0, 0.25, 0.125], ["W", "4b", 0, 0.25, 0.625], ["O", "16f", 0.125, 0.0197, 0.7036]], "relaxed_in": "r²SCAN", "starting_structure": "a calculated one from the Materials Project"}, "ground_state": {"method": "r²SCAN", "program": "dft", "energy_above_hull_meV_per_atom": 0, "magnetic_order": "none"}, "notes_on_the_results": {"notes": ["Without the coupling, neither edge is a threefold level that lies clear of the other bands, so no split-off energy is given.", "The remaining notes are on the crystal's structure and ground state.", "The crystal's relaxation began in space group C2/c with 12 atoms in the primitive cell, and ended within 0.03 Å of the higher symmetry of space group I4_1/a."]}, "run_times": {"this_property": ["r²SCAN+SOC single point with band energies (12 atoms, 45 k-points, with a search for the band edges): 73 s on 16 vCPUs (AMD EPYC)."]}}